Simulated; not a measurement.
{"formula": "CaAgSbTe3", "space_group": "P2_1/m", "property": "point defect", "of": {"defect": "Ca on Sb's site"}, "method": {"name": "HSE06 supercell at one k-point, with the atoms held where r²SCAN+rVV10 left them after a search in PBEsol, and corrected for its size", "program": "VASP 6.6.1, with our DFT code for the band gap and the permittivities, and pydefect 0.10.1 for the correction"}, "notes": ["Charges from +1 to −1 were calculated, in a supercell of 48 atoms whose images lie 11.6 Å apart. There, at one mean-value k-point, away from Γ, VASP relaxed eight defect structures with PBEsol, and then, with r²SCAN+rVV10, the best at each charge that the defect held. A relaxation stops, often at its first step in the second functional, once it is predicted to gain under 4 meV more in the first or 8 meV in the second, and that gain is counted. One that runs out of steps may have up to 50 meV left. The size correction (after Kumagai and Oba) uses a static permittivity of 28 to 100 by axis.", "Only the nearest neighbours are listed, so longer bonds may be left out.", "A shallow level's depth isn't the hybrid's own, since the model takes its mass and permittivity from the study in r²SCAN.", "The remaining notes are on the crystal's structure and ground state.", "r²SCAN+rVV10 puts Cu's and Ag's filled d levels too high, so such a compound's gap is typically 0.6 to 1.1 eV too narrow, and can close.", "With spin–orbit coupling a gap in r²SCAN+rVV10 is usually too narrow, so it needn't be nearer the real one than the gap without."], "caution": "Some of these results are doubtful; see the notes after them.", "values": {"host_band_gap_eV": 1.22, "stable_charges": [0, -1], "transition_levels": [{"charges": "0/-1", "above_valence_band_eV": 0.0, "below_conduction_band_eV": 1.22, "kind": "shallow acceptor"}]}, "structure": {"cell": {"a": 8.771, "b": 4.334, "c": 9.632, "beta": 102}, "sites": [["Ag", "2e", 0.0758, 0.25, 0.0797], ["Ca", "2e", 0.1802, 0.25, 0.7575], ["Sb", "2e", 0.6698, 0.25, 0.6532], ["Te", "2e", 0.0972, 0.25, 0.3831], ["Te", "2e", 0.5792, 0.25, 0.3379], ["Te", "2e", 0.7372, 0.25, 0.9901]], "relaxed_in": "r²SCAN+rVV10", "starting_structure": "a calculated one from the Alexandria database"}, "ground_state": {"method": "r²SCAN+rVV10", "program": "our DFT code", "energy_above_hull_meV_per_atom": 73, "magnetic_order": "none"}, "notes_on_the_results": {"notes": ["VASP then ran HSE06 on two of the defect's structures and on the perfect cell, with the atoms held. Those are the states that were stable in r²SCAN or might become so, and the hybrid hasn't tested any other charge. The valence-band top is the perfect cell's highest level, moved by r²SCAN's step from its k-point to the true top, and the gap of 1.2 eV is HSE06's by our DFT code. These values leave out spin–orbit coupling, which narrows the ground state's gap by 0.22 eV.", "As the Fermi level rises through the gap, the defect's charge goes from 0 to −1. (0/−1) is shallow: no deeper state of its hole was found, and a hydrogen-like model with a calculated band mass of 0.52 free-electron masses binds it by under 0.01 eV. No positive state was found to be stable in the gap.", "Counting from the valence-band top, the study from r²SCAN+rVV10's energies, in the same gap, has (0/−1) shallow, under 0.01 eV from the valence-band top by a hydrogen-like model.", "At a charge of −1, it has 6 Te at 3.09 to 3.18 Å and 2 Ag at 3.61 Å, where Sb had 6 Te at 2.97 to 3.18 Å and 2 Ag at 3.73 Å.", "In HSE06 some of the charge is in a band at a charge of 0, so that state is left out.", "These further numbers aren't settled. A state at a charge of 0 isn't counted, since some of the charge is in a band. If it is counted, then by HSE06's own states, at 0 and −1, (0/−1) lies 0.12 eV inside the valence band. The energy of so spread a hole depends on the cell. At its one k-point, the perfect crystal's highest filled level lies 0.27 eV below the valence-band top, and the hole gains up to 0.09 eV by exchange with itself."], "on_the_method": {"known_error": "This sort of defect wasn't checked systematically, but donors' levels deeper than 0.1 eV were 0.3 eV from measured ones on average, and anion vacancies' 0.5 eV."}}, "run_times": {"this_property": ["Our DFT code, r²SCAN single point, 2 runs (12 atoms): 12 s (30 k-points) and 23 s (120 k-points) on 4 vCPUs (AMD EPYC).", "Our DFT code, r²SCAN single point with band energies (12 atoms, 72 k-points, bands at 92 k-points): 21 s on 16 vCPUs (AMD EPYC).", "Our DFT code, r²SCAN single point with band energies, 3 runs (12 atoms): from 26 s (72 k-points, bands at 21 k-points) to 33 s (70 k-points, bands at 4 k-points) on 4 vCPUs, summing to 88 s.", "Our DFT code, HSE06 single point with band energies (12 atoms, 48 k-points, bands at 4 k-points): 3.1 min on 16 vCPUs (AMD EPYC).", "Our DFT code, HSE06 single point (12 atoms, 48 k-points): 1.9 min on 16 vCPUs (AMD EPYC).", "Our DFT code, r²SCAN DFPT Γ-point phonons, permittivity and Born charges with their ground state (12 atoms, 72 k-points, 216-point k-mesh for the density and further k-points of its own for the field's response): 8.4 min on 16 vCPUs (Intel Xeon).", "pydefect, finite-size charge corrections, 8 runs: 2 to 3 s each on 4 vCPUs, summing to 17 s.", "Its runs, timed or not, include those on the perfect crystal, and the semilocal search for the defect's structures."]}}